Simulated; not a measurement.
{"property": "capture of carriers at a defect's level", "host": "α-Al₂O₃", "formula": "Al2O3", "space_group": "R-3c", "defect": "an interstitial Pt", "symbol": "Pt_i", "level": "(+3/+2)", "series": ["Capture at the levels of Pt_i in α-Al₂O₃", "Capture at the (+3/+2) level of Pt_i in α-Al₂O₃, alone and with a neighbouring defect", "Capture at the (+3/+2) level of interstitials in α-Al₂O₃", "Capture at the (+3/+2) level of interstitial Pt, in several hosts"], "method": "Every value is calculated by DFT, and not measured, in our plane-wave PAW DFT code. Each is under its method's name: the screened hybrid HSE06; DD-r²SCAN, which is r²SCAN with a share of 1/ε∞ = 0.322 of unscreened exact exchange; the middle-range hybrid HISS; or plain r²SCAN, whose gap is too narrow. The cell has 190 sites, on r²SCAN's lattice, with one mean-value k-point and smooth cutoffs centred on 510 eV (HSE06 and HISS) and 570 eV (DD-r²SCAN and r²SCAN). Each charge's start came from a search of many sites, shapes and spins in r²SCAN and HSE06. HSE06 relaxed those starts. To find two states that a downhill path joins, one charge's structure is then given the other charge and relaxed. Each method relaxed both states at those spins, and followed each along the line through the minima, with closed shells kept unpolarised. Lower electronic states were searched for at both minima's structures, and not at the other points. The points take a looser SCF tolerance than the default, which moved a test's energy by under 0.2 meV. Where the carrier leaves its orbital on the defect, the difference of the two curves is extended as a straight line. Levels have Kumagai and Oba's correction (Phys. Rev. B 89, 195205), and count from that method's own band edges. The ions beyond the cell are added, as a second vibration that a point charge displaces, to the relaxation energies, Huang–Rhys factors, light, barriers and cross-sections. Cross-sections follow Alkauskas, Yan and Van de Walle (Phys. Rev. B 90, 075202), on each method's anharmonic curves. All take HSE06's electron–phonon coupling with the bands within 26 meV of the edge, uncorrected for the cell's charge, and a point charge's Sommerfeld factor at HSE06's harmonic mean mass. That analysis is by our own code. There is no spin–orbit coupling, dispersion term, vibrational entropy or narrowing of the gap by vibrations.", "lab_check": {"result": "This kind missed most of the marks that were set before it was compared with measurements. Only its levels passed. The figures are HSE06's, mostly for Si, Ge and GaN, and no gate oxide or silicon nitride was checked.", "levels": "Passed in HSE06 and DD-r²SCAN, and missed in the other two. 55 of 57 were found, and missed by 0.13 eV on average (10% of the gap), and by up to 0.67. DD-r²SCAN's missed by 0.13, HISS's by 0.18 and r²SCAN's by 0.28. Differences within a host missed by 0.14 eV, which is 90% of their mean size, though those over 0.2 eV had the right sign in 93% of pairs. The only three in oxides (Ga₂O₃ and ZnO) were all about 0.4 eV too shallow (34 to 71% of their depth). HSE06's gaps of GaN and AlN are 8% too narrow, and the other hybrids' 5 to 16% too wide. Oxides' gaps may be further off.", "relaxation_energies": "Missed. 20 were too large by 0.17 eV on average (53% of the measured mean), as an offset and not a factor, and the other hybrids' were larger still. In GaN about 0.07 eV of that comes from how the measured ones are defined. Changes within a host were good to 28%, and those over 0.1 eV had the right sign in 96% of pairs. Ten phonon energies were 37% too low, largely as they leave out the ions beyond the cell.", "light": "Missed. All 16 energies were too low, by 0.45 eV on average (17%; DD-r²SCAN's missed by 12% and HISS's by 11%) and by up to 1.3 in ZnO, though changes over 0.2 eV within a host all had the right sign. Ten widths in GaN were within 11% on average, but their order was unreliable.", "cross_sections": "Missed badly. 30 of 44 got a value. The 16 that release under three times their relaxation energy were off by a median factor of 10, and by up to 10⁵. The other 14 were off by a median factor of about 6,000, and by up to 10¹⁰ or more, nearly all too low, as were all 7 at attractive centres.", "barriers": "Missed. The cross-sections' own had a value for only 11, which missed by 0.02 eV on average, or as much as their size. Of the 16 classical barriers on the curves, 8 were under 0.1 eV, and the rest were 0.12 to 2.3 eV. So a high barrier or a small cross-section here doesn't show that the real capture is slow."}, "known_error": "A random sample, of 69 levels of 25 defects, was repeated in HSE06 in a cell about twice as large, at one k-point. In gaps over 2 eV the levels moved by 0.3% of the gap on average, the relaxation energies by 1.5% of their mean and the barriers by 5% of theirs. In narrower gaps those were 1.3%, 7% and 27%, the last mostly in a few cases. Cross-sections typically moved under twofold, but at worst by over 10⁵ (in Ge). By the later, fuller set of those repeats, about one in nine distances between the minima, and one in seven Huang–Rhys factors, moved by 10% or more. Searching 26 crossings in all coordinates changed their barriers by about 20% of their mean, and lowered 5 by over 0.1 eV. In a small cell, VASP's HSE06 repeated 172 sums of the two relaxation energies to 0.3% of their mean in the wider gaps, and to 0.5% in the narrower. In one more it ended in another electronic state, and was 55% higher. A barrier that rests on an extended curve is rough. Searching 47 defects again, with three times the random moves, found a state that was over 0.1 eV lower at 5 of their 154 stable charges (3%), all in oxides.", "definitions": "Q is the mass-weighted distance along the straight line from the higher charge's minimum (x = 0) to the lower's (x = 1). A charge's relaxation energy is its energy at the other's structure above its own minimum. Its phonon energy is from the cell's curvature along Q about that minimum, and its Huang–Rhys factor counts the phonons in its relaxation. A barrier on the curves is the least classical energy at which the two states meet, with the carrier at its band's edge. Tunnelling or a crossing off the line can make a real activation energy far lower, and a repulsive centre's field adds to it. Marcus's is (released − λ)²/4λ, for the mean relaxation energy λ, where the two are within twofold. A capture is inverted if it releases more than the final charge's relaxation energy. Light's energies are vertical ones, between the level and that band's edge. They're given where they lie in the gap and both charges keep the carrier on the defect, and don't show that it glows. A width is at half height, for a Gaussian. It takes one vibration along the line for all those in the cell, and so is narrower than they would give wherever soft and stiff ones both take part. A cross-section is for direct capture by many phonons alone, into one final structure, and is the coefficient over √(3kT/m), with the density-of-states mass. It leaves out capture through excited or hydrogen-like states, other vibrations, Auger capture and light, so a real one can be far larger. The carrier is taken to be in its band, though many oxides trap holes by themselves. A host's atom between the sites, with an empty site beside it, has sometimes just swung aside by about 1 Å, with its bonds whole. A small v is a vacancy.", "notes_with_values_in_HSE06_unless_they_name_another_method": ["Some of these results are doubtful; see the notes after them."], "band_gap_eV": {"HSE06": 8.11, "DD-r²SCAN": 10.15, "HISS": 9.45, "r²SCAN": 7.15}, "level_above_valence_band_eV": {"HSE06": 2.73, "DD-r²SCAN": 3.8, "HISS": 3.36, "r²SCAN": 2.05}, "distance_between_the_minima_u½Å": {"HSE06": 2.02, "DD-r²SCAN": 2.07, "HISS": 2.06, "r²SCAN": 2.28}, "longest_move_of_an_atom_Å": {"HSE06": 0.2, "DD-r²SCAN": 0.2, "HISS": 0.2, "r²SCAN": 0.2}, "part_of_each_relaxation_energy_from_ions_beyond_the_cell_eV": 0.39, "states": [{"charge": 3, "net_spin_μB": 1, "structure_in_HSE06": "One Pt lies between the sites, with 6 O at 1.99 to 2.16 Å and 2 Al at 2.34 Å.", "relaxation_energy_eV": {"HSE06": 1.54, "DD-r²SCAN": 1.64, "HISS": 1.65, "r²SCAN": 1.49}, "phonon_energy_meV": {"HSE06": 50, "DD-r²SCAN": 51, "HISS": 52, "r²SCAN": 44}, "Huang_Rhys_factor": {"HSE06": 26.0, "DD-r²SCAN": 28.0, "HISS": 28.0, "r²SCAN": 29.0}}, {"charge": 2, "net_spin_μB": 0, "structure_in_HSE06": "One Pt lies between the sites, with 6 O at 2.00 to 2.35 Å and 2 Al at 2.30 Å.", "relaxation_energy_eV": {"HSE06": 1.68, "DD-r²SCAN": 1.77, "HISS": 1.79, "r²SCAN": 1.62}, "phonon_energy_meV": {"HSE06": 51, "DD-r²SCAN": 51, "HISS": 52, "r²SCAN": 45}, "Huang_Rhys_factor": {"HSE06": 29.0, "DD-r²SCAN": 31.0, "HISS": 31.0, "r²SCAN": 31.0}}], "electron_capture": {"reaction": "Pt_i(+3) + e⁻ → Pt_i(+2)", "centre": "attractive", "energy_released_eV": {"HSE06": 5.38, "DD-r²SCAN": 6.35, "HISS": 6.08, "r²SCAN": 5.1}, "barrier_rests_on_an_extended_curve_in": "HSE06, DD-r²SCAN, HISS and r²SCAN", "barrier_on_the_curves_eV": {"DD-r²SCAN": "over 0.6", "HISS": "over 0.6"}, "Marcus's_barrier_eV": {"HSE06": 2.22, "DD-r²SCAN": "over 2.5", "HISS": "over 2.5", "r²SCAN": 2.02}, "emitted_light_eV": {"HSE06": 3.71, "DD-r²SCAN": 4.58, "HISS": 4.29, "r²SCAN": 3.48}, "its_width_at_0_K_eV": {"HSE06": 0.78, "DD-r²SCAN": 0.81, "HISS": 0.81, "r²SCAN": 0.74}, "absorbed_light_that_frees_the_carrier_eV": {"HSE06": 6.92, "DD-r²SCAN": 7.99, "HISS": 7.73, "r²SCAN": 6.59}, "doubts_on_the_cross_section": "In HSE06 the capture releases over three times its relaxation energy, where one vibration gives far too little, and other routes usually take over. An attractive centre often captures much faster through its hydrogen-like states.", "direct_multiphonon_cross_section_at_300_K_cm²": {"HSE06": "under 1e-24", "r²SCAN": "under 1e-24"}, "in_HSE06": {"coupling_eV_per_u½Å": 0.13, "coupling_taken_at": "Pt_i(+2)", "Sommerfeld_factor_at_300_K": 30.0}}, "hole_capture": {"reaction": "Pt_i(+2) + h⁺ → Pt_i(+3)", "centre": "repulsive", "energy_released_eV": {"HSE06": 2.73, "DD-r²SCAN": 3.8, "HISS": 3.36, "r²SCAN": 2.05}, "barrier_on_the_curves_eV": {"r²SCAN": 0.06}, "Marcus's_barrier_eV": {"HSE06": 0.2, "DD-r²SCAN": 0.64, "HISS": 0.39, "r²SCAN": 0.04}, "emitted_light_eV": {"HSE06": 1.19, "DD-r²SCAN": 2.16, "HISS": 1.71, "r²SCAN": 0.56}, "its_width_at_0_K_eV": {"HSE06": 0.71, "DD-r²SCAN": 0.74, "HISS": 0.74}, "absorbed_light_that_frees_the_carrier_eV": {"HSE06": 4.41, "DD-r²SCAN": 5.57, "HISS": 5.15, "r²SCAN": 3.67}, "doubts_on_the_cross_section": "The coupling along the line is very weak, as it is where symmetry forbids it, so other vibrations, or a band just past the edge, may carry the capture. A point charge overstates the repulsion of so heavy or weakly screened a carrier.", "direct_multiphonon_cross_section_at_300_K_cm²": {"HSE06": "under 1e-24", "DD-r²SCAN": "under 1e-24", "HISS": "under 1e-24", "r²SCAN": 1.1e-24}, "in_HSE06": {"coupling_eV_per_u½Å": 0.0002, "coupling_taken_at": "Pt_i(+3)", "Sommerfeld_factor_at_300_K": 5.9e-06}}, "agreement_between_methods": {"the_level_lies": {"in the gap's lower half": "HSE06, DD-r²SCAN, HISS and r²SCAN"}, "the_lower_barrier_on_the_curves_is": {"the hole's": "HSE06 and r²SCAN"}, "the_electron's_capture_is": {"inverted": "HSE06, DD-r²SCAN, HISS and r²SCAN"}, "the_hole's_capture_is": {"inverted": "HSE06, DD-r²SCAN, HISS and r²SCAN"}, "range_of_λ_among_the_hybrids_as_percent_of_its_mean": 7}, "atoms_in_HSE06": {"orbital_that_takes_the_carrier": "By Löwdin's projections at x = 0.5 and one k-point, which can make like atoms differ, it has 50% on Pt1 (mostly d), 18% on O5 (mostly p) and 18% on O6 (mostly p), and 1% on the half of the atoms that is furthest from the defect.", "bonds_and_near_distances_that_change_most_Å_from_+3_to_+2": ["O5–Pt1 2.157 → 2.354", "O6–Pt1 2.157 → 2.353", "O6–Al4 1.968 → 1.851", "O5–Al3 1.968 → 1.852", "O3–Al2 2.117 → 2.216", "Al1–O4 2.117 → 2.214"], "columns": "atom | place at x = 0, in Å from the defect's middle | move to x = 1, in Å | moments at x = 0 and 1, in μB | Bader charges likewise", "nearest_atoms": ["Pt1 | 0.00 0.00 0.00 | 0.00 0.00 0.00 | 0.54 0.00 | 1.01 0.59", "O1 | -1.65 0.02 1.11 | -0.01 -0.01 0.01 | 0.01 0.00 | -1.46 -1.49", "O2 | 1.65 -0.02 -1.11 | 0.01 0.01 -0.01 | 0.01 0.00 | -1.46 -1.49", "O3 | 0.86 1.43 1.08 | 0.04 0.02 -0.04 | 0.01 0.00 | -1.46 -1.49", "O4 | -0.86 -1.43 -1.08 | -0.04 -0.02 0.04 | 0.01 0.00 | -1.46 -1.49", "O5 | 0.86 -1.56 1.22 | 0.06 -0.14 0.13 | 0.18 0.00 | -1.54 -1.67", "O6 | -0.86 1.56 -1.22 | -0.06 0.14 -0.13 | 0.18 0.00 | -1.54 -1.67", "Al1 | -0.02 0.06 -2.34 | -0.03 0.11 0.04 | 0.00 0.00 | 2.57 2.57", "Al2 | 0.02 -0.06 2.34 | 0.03 -0.11 -0.04 | 0.00 0.00 | 2.57 2.57", "Al3 | 0.01 -2.82 2.47 | 0.03 -0.04 0.03 | 0.01 0.00 | 2.59 2.59", "Al4 | -0.01 2.82 -2.47 | -0.03 0.04 -0.03 | 0.01 0.00 | 2.59 2.59"]}, "curves_in_HSE06": {"columns": "x | Q in u½Å | the cell's energy in eV above its own minimum, of Pt_i(+3) | of Pt_i(+2). Brackets mark a point that the curve leaves out, as one charge's electrons are changing their state there or before it, and a dash one that wasn't obtained.", "points": ["-2.39 | -4.83 | 6.926 | –", "-1.03 | -2.07 | 1.162 | –", "-0.69 | -1.39 | 0.612 | (3.481)", "-0.34 | -0.69 | 0.148 | 2.321", "0.00 | 0.00 | 0.000 | 1.281", "0.25 | 0.50 | 0.076 | 0.718", "0.50 | 1.01 | 0.296 | 0.318", "0.75 | 1.51 | 0.655 | 0.079", "1.00 | 2.02 | 1.144 | 0.000", "1.33 | 2.69 | 1.988 | 0.139", "1.69 | 3.42 | 3.129 | 0.600", "2.06 | 4.16 | 4.502 | 1.401", "2.44 | 4.94 | (5.994) | 2.603"]}, "host_crystal": {"primitive_cell_Å": ["-4.7596 0.0000 0.0000", "2.3798 -4.1219 0.0000", "-2.3798 1.3740 4.3321"], "supercell_matrix": [[-2, -3, -1], [0, 2, -1], [3, 0, -1]], "nearest_image_Å": 12.7, "means_over_directions_in_r²SCAN": {"optical_permittivity": 3.1, "static_permittivity": 10.1, "mean_longitudinal_optical_phonon_meV": 108}, "masses_of_one_band_and_valley_in_HSE06": {"electron": {"density_of_states": 0.38, "harmonic_mean": 0.38}, "hole": {"density_of_states": 2.1, "harmonic_mean": 0.9}}}, "notes_on_the_results": {"notes_with_values_in_HSE06_unless_they_name_another_method": ["The search for starts, in HSE06 or r²SCAN, met a state well under its own lowest Pt_i(+3), at this charge or another, in which the host had rearranged further or another defect had formed. That state wasn't taken as a start.", "At the other charge's structure Pt_i(+2) has a lower electronic state than the one whose values are given: by 0.05 eV in DD-r²SCAN (net spin 0 μB) and 0.06 eV in r²SCAN (net spin 0 μB)."]}, "run_times": ["HSE06 relaxation and search for lower electronic states in our DFT code, 3 runs (191 atoms): 22 to 30 s each on one H100.", "HSE06 in our DFT code: both charges' relaxations, the points of both curves, and the searches for lower electronic states (191 atoms): 173 s on one H100.", "HSE06 relaxation of the perfect supercell, and band edges in the primitive cell, in our DFT code (190 atoms): 22 s on one H200.", "HSE06 electron–phonon couplings with the band edges in our DFT code (191 atoms): 110 s on one H100.", "DD-r²SCAN in our DFT code: both charges' relaxations, the points of both curves, and the searches for lower electronic states (191 atoms): 262 s on one H100.", "DD-r²SCAN relaxation of the perfect supercell, and band edges in the primitive cell, in our DFT code (190 atoms): 15 s on one H100.", "HISS in our DFT code: both charges' relaxations, the points of both curves, and the searches for lower electronic states (191 atoms): 232 s on one H100.", "HISS relaxation of the perfect supercell, and band edges in the primitive cell, in our DFT code (190 atoms): 28 s on one H200.", "r²SCAN in our DFT code: both charges' relaxations, the points of both curves, and the searches for lower electronic states (191 atoms): 833 s on 32 vCPUs (AMD EPYC 9755).", "r²SCAN relaxation of the perfect supercell, and band edges in the primitive cell, in our DFT code (190 atoms): 20 s on 32 vCPUs (Intel Xeon)."]}